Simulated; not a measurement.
{"formula": "TaCo3", "space_group": "Pm-3m", "property": "magnetic ground state among collinear orders", "method": {"name": "r²SCAN", "program": "dft", "known_error": "On metals of V to Ni other than oxides and halides in our tests, it told rightly whether a magnet has a net moment or is an antiferromagnet in 82 of 96, made strong magnets' net moments 14% too large on average, and gave moments to 13 of 22 that have no magnetic order."}, "notes": ["The moments are spins alone, and a site's is that within a sphere whose radius is about 0.4 of its atom's shortest bond.", "The values with spin–orbit coupling rest on a further run, with no atom moved and the spins started along c. All the others leave it out.", "Moments that are too large can reverse the polarisation's sign, as they do in iron.", "A real form can lie above another if it is made at high pressure or temperature. DFT can also misrank two forms, as r²SCAN puts rutile above anatase, and hcp Co above bcc.", "r²SCAN puts the magnetic metals Cr, Fe and Co too low in energy beside many of their compounds, so one that has been made can seem unstable, most of all where that element is among its competing phases.", "In our tests r²SCAN made most magnetic metals' net moments too large, a few by over half. A weak moment can be several times too large, and even a large one may not be real."], "caution": "Some of these results are doubtful; see the notes after them.", "structure": {"cell": {"a": 3.619}, "sites": [["Ta", "1a", 0, 0, 0], ["Co", "3c", 0, 0.5, 0.5]], "relaxed_in": "r²SCAN", "starting_structure": "a measured one from the Crystallography Open Database"}, "values": {"magnetic_order": "ferromagnetic", "kind_of_order_is_decided_in_this_method": true, "net_moment_μB_per_formula_unit": 1.82, "magnetisation_T": 0.45, "site_moments_μB": {"Ta": -0.29, "Co": 0.84}, "spin_polarisation_at_fermi_level_percent": -92, "with_spin_orbit": {"sizes_of_spin_moments_μB": {"Ta": 0.28, "Co": 0.84}, "net_spin_moment_μB_per_formula_unit": 1.83}, "without_it_on_the_same_k_points": {"sizes_of_spin_moments_μB": {"Ta": 0.29, "Co": 0.84}, "net_spin_moment_μB_per_formula_unit": 1.82}, "list_of_orders": [{"order": "parallel spins", "energy_meV_per_magnetic_atom": 0}, {"order": "spins opposed in 1/4 of the Co–Co pairs at 2.56 Å and half at 3.62 Å", "energy_meV_per_magnetic_atom": 17.8}, {"order": "spins opposed in 1/3 of the Co–Co pairs at 2.56 Å and 1/3 at 3.62 Å (0.4 to 0.7 μB on Co)", "energy_meV_per_magnetic_atom": 28}, {"order": "spins opposed in half of the Co–Co pairs at 2.56 Å and 2/3 at 3.62 Å (0.5 μB on only 2/3 of the Co)", "energy_meV_per_magnetic_atom": 30}]}, "ground_state": {"method": "r²SCAN", "program": "dft", "energy_above_hull_meV_per_atom": 28}, "notes_on_the_results": {"notes": ["By their coarse meshes of k-points, the list's energies can be several meV off.", "The polarisation is averaged over about 0.1 eV, and is negative since it favours the minority spin.", "Another structure of this formula, a measured one (COD 1538487) in space group R-3m, lies 7 meV per atom below the crystal.", "This is the lowest state found from eight collinear starts. The list's distances and energies, per Co, are from rougher runs with fewer k-points, on the structure relaxed from parallel spins. With the two compared states relaxed and with the full k-points, the best other state of short period lies 25 meV per Co higher. An order that turns over less often, as with two layers up and two down, lies closer to parallel spins, at +16.9 meV per Co with the full k-points, but isn't counted as the best other state. The list leaves out further states, from +31 up."]}}